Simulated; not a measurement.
{"formula": "Na2In3Ge", "space_group": "Cm", "property": "orbital make-up of the electronic states", "method": {"name": "r²SCAN, with Löwdin's projections of the states", "program": "our DFT code", "known_error": "In our tests on 61 crystals, our DFT code and VASP agreed within 0.05 eV on a centre and 1 point on a share nine times in ten, but another choice of orbitals often changes a share by 10 to 60% of itself, and typically moves a centre by 0.1 eV, or by 0.3 for an early metal's d and 0.7 for a metal's p."}, "notes": ["Our DFT code projects the states on free atoms' orbitals, made orthogonal by Löwdin's method, and our own script averages over energy, so counts and shares are approximate.", "A shell's centre is the mean energy of the middle 80% of its filled states, over all its element's atoms, and its marks are the means around their 10% and 90% points. Its count includes its share of the bonds, so a formally empty shell has one too.", "Energies are from the Fermi level, and states are counted down to −17 eV. A shell may have gaps between its marks, so its centre is a mean and needn't be a level. Weight in a distant band can pull a mark far out, and the centre too.", "Densities of states are of both spins, and are converged to about 5%, except beside narrow peaks and in dips. Those at the Fermi level are averaged over about 0.1 eV, so beside a steep edge they take in its tail.", "The rest of the states lies in shells that aren't named, such as most elements' outer s, or in no orbital, as between the atoms. Most metals' empty p shells aren't projected on, so their neighbours' counts and shares take in part of that weight.", "These states are calculated without spin–orbit coupling, which would split In 5p."], "structure": {"cell": {"a": 11.125, "b": 4.601, "c": 7.944, "beta": 130.24}, "sites": [["Na", "2a", 0, 0, 0], ["Na", "2a", 0.1516, 0, 0.6637], ["In", "2a", 0.4074, 0, 0.2414], ["In", "2a", 0.4328, 0, 0.6351], ["In", "2a", 0.7318, 0, 0.3967], ["Ge", "2a", 0.7244, 0, 0.0327]], "relaxed_in": "r²SCAN", "starting_structure": "a calculated one from the Alexandria database"}, "values": {"filled_shells": {"In 5s": {"electrons_per_atom": 1.2, "centre_eV": -5.62, "lower_mark_eV": -8.8, "upper_mark_eV": -2.2}, "In 5p": {"electrons_per_atom": 2.2, "centre_eV": -2.77, "lower_mark_eV": -7.5, "upper_mark_eV": -0.5}, "Ge 4s": {"electrons_per_atom": 1.4, "centre_eV": -8.45, "lower_mark_eV": -9.7, "upper_mark_eV": -3.9}, "Ge 4p": {"electrons_per_atom": 3.1, "centre_eV": -2.59, "lower_mark_eV": -5.9, "upper_mark_eV": -0.7}}, "states_at_the_fermi_level_per_eV_per_atom": 0.26, "mean_states_per_eV_per_atom_in_ranges_from_the_fermi_level": {"−1.5 to 0 eV": 0.34, "−0.3 to 0 eV": 0.32, "0 to 0.3 eV": 0.23, "0 to 1.5 eV": 0.31}, "shares_at_the_fermi_level_percent": {"In 5p": 65, "Ge 4p": 21, "In 5s": 7, "Ge 4s": 1, "the rest": 6}, "states_at_the_fermi_level_per_eV_per_atom_of_its_element": {"In 5s": 0.038, "In 5p": 0.33, "Ge 4s": 0.021, "Ge 4p": 0.32}}, "ground_state": {"method": "r²SCAN", "program": "our DFT code", "energy_above_hull_meV_per_atom": 25, "magnetic_order": "none"}, "notes_on_the_results": {"notes": ["Within 1.5 eV of the Fermi level the density of states, per eV and atom and averaged over about 0.1 eV, is highest (0.46) at −0.40 eV. Within 1.5 eV of the Fermi level it is lowest (0.22) at +0.25 eV."]}, "run_times": {"this_property": ["Our DFT code, r²SCAN single point with density of states (6 atoms, 9×9×9 k-mesh, 16×16×16 k-mesh for the density of states): 50 s on 16 vCPUs (AMD EPYC)."]}}